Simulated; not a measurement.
{"formula": "AgInSn", "space_group": "Cm", "property": "electric field gradients and quadrupole couplings", "method": {"name": "r²SCAN", "program": "dft", "known_error": "In our tests on 74 crystals, 83 quadrupole couplings of various elements lay typically 10% from the measured ones, and within 25% four times in five, though small ones can be far off."}, "notes": ["The gradients are for atoms at rest. Vzz is the tensor's principal value of largest size. A coupling is the size of eQVzz/h, for the isotope's tabulated quadrupole moment Q (Stone, IAEA, INDC(NDS)-0833, 2021). A site's number counts its element's sites in the structure's order.", "Spin–orbit coupling is left out, which can move the gradients at and beside In and Sn. In our tests it moved some heavy elements' by next to nothing, and Bi's in Bi₂Se₃ by over half.", "The remaining notes are on the crystal's structure and ground state.", "r²SCAN puts grey tin, the reference for Sn, about 0.1 eV per atom too far below white tin, the metal (against the real difference in Mehl et al., arXiv:2010.07168). So a metal's formation energy can be about 0.1 eV too high for each Sn atom, as our fit to measured intermetallics also finds, with a wide scatter. That changes its energy above the hull only where elemental Sn is a competing phase."], "caution": "Some of these results are doubtful; see the notes after them.", "structure": {"cell": {"a": 9.703, "b": 4.414, "c": 7.994, "beta": 122.31}, "sites": [["Ag", "2a", 0, 0, 0], ["Ag", "2a", 0.2996, 0, 0.3663], ["In", "2a", 0.3143, 0, 0.7465], ["In", "2a", 0.7341, 0, 0.0515], ["Sn", "2a", 0.5568, 0, 0.2847], ["Sn", "2a", 0.9699, 0, 0.6209]], "relaxed_in": "r²SCAN", "starting_structure": "a calculated one from the Alexandria database"}, "values": {"sites": {"Ag1": {"Vzz_1e21_V_per_m2": -2.62, "asymmetry": 0.33}, "Ag2": {"Vzz_1e21_V_per_m2": 2.75, "asymmetry": 0.63}, "In1": {"Vzz_1e21_V_per_m2": -3.69, "asymmetry": 0.83, "Vzz_axis": "towards a neighbouring Sn", "isotope": "115In", "quadrupole_coupling_size_MHz": 68.9, "highest_NQR_line_MHz": 10.8}, "In2": {"Vzz_1e21_V_per_m2": 12.0, "asymmetry": 0.81, "Vzz_axis": "at 87° to its shortest bond (to Ag)", "isotope": "115In", "quadrupole_coupling_size_MHz": 224, "highest_NQR_line_MHz": 35.2}, "Sn1": {"Vzz_1e21_V_per_m2": 9.87, "asymmetry": 0.26}, "Sn2": {"Vzz_1e21_V_per_m2": -0.95, "asymmetry": 0.32}}}, "ground_state": {"method": "r²SCAN", "program": "dft", "energy_above_hull_meV_per_atom": 89, "magnetic_order": "none"}, "notes_on_the_results": {"notes": ["By Löwdin's projections, In1's p orbital along the axis of Vzz holds 0.67 electrons, and the two across it 0.66 each on average; In2's p orbital along the axis of Vzz holds 0.49 electrons, and the two across it 0.70 each on average. These counts move charge from anions to cations, so they compare only between sites with like neighbours, and to about 0.03 electron. In our tests such counts followed large changes of a gradient, but not always those of about 10%.", "At Ag1, Ag2, Sn1 and Sn2, a coarser mesh of k-points may change the gradient by up to a quarter, or by 0.04 × 10²¹ V/m² where it is small.", "Where the asymmetry is near 1, Vzz's sign and axis say little.", "The remaining notes are on the crystal's structure and ground state.", "The crystal's relaxation began in space group P1 with 6 atoms in the primitive cell, and ended within 0.03 Å of the higher symmetry of space group Cm."]}, "run_times": {"this_property": ["r²SCAN single point with electric field gradients, 2 runs (6 atoms): 53 s (3,040 k-points) and 55 s (1,440 k-points) on 16 vCPUs.", "r²SCAN single point (6 atoms, 660 k-points): 13 s on 16 vCPUs (AMD EPYC).", "Together these used 32 vCPU-minutes."]}}